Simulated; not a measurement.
{"formula": "Hf3Cu2Ge3", "space_group": "Cmcm", "property": "orbital make-up of the electronic states", "method": {"name": "r²SCAN, with Löwdin's projections of the states", "program": "our DFT code", "known_error": "In our tests on 61 crystals, our DFT code and VASP agreed within 0.05 eV on a centre and 1 point on a share nine times in ten, but another choice of orbitals often changes a share by 10 to 60% of itself, and typically moves a centre by 0.1 eV, or by 0.3 for an early metal's d and 0.7 for a metal's p."}, "notes": ["Our DFT code projects the states on free atoms' orbitals, made orthogonal by Löwdin's method, and our own script averages over energy, so counts and shares are approximate.", "A shell's centre is the mean energy of the middle 80% of its filled states, over all its element's atoms, and its marks are the means around their 10% and 90% points. Its count includes its share of the bonds, so a formally empty shell has one too.", "Energies are from the Fermi level, and states are counted down to −12 eV, or −17 for Hf 5d, Ge 4s and Ge 4p. A shell may have gaps between its marks, so its centre is a mean and needn't be a level. Weight in a distant band can pull a mark far out, and the centre too.", "Densities of states are of both spins, and are converged to about 5%, except beside narrow peaks and in dips. Those at the Fermi level are averaged over about 0.1 eV, so beside a steep edge they take in its tail.", "The rest of the states lies in shells that aren't named, such as most elements' outer s, or in no orbital, as between the atoms. Most metals' empty p shells aren't projected on, so their neighbours' counts and shares take in part of that weight.", "These states are calculated without spin–orbit coupling, which would split Hf 5d."], "structure": {"cell": {"a": 3.861, "b": 10.12, "c": 13.391}, "sites": [["Hf", "4c", 0, 0.1358, 0.25], ["Hf", "8f", 0, 0.4357, 0.1164], ["Cu", "8f", 0, 0.2757, 0.6009], ["Ge", "4c", 0, 0.855, 0.25], ["Ge", "8f", 0, 0.1164, 0.0405]], "relaxed_in": "r²SCAN", "starting_structure": "a calculated one from the Alexandria database"}, "values": {"filled_shells": {"Hf 5d": {"electrons_per_atom": 3.2, "centre_eV": -2.45, "lower_mark_eV": -7.3, "upper_mark_eV": -0.4}, "Cu 3d": {"electrons_per_atom": 9.6, "centre_eV": -4.03, "lower_mark_eV": -5.0, "upper_mark_eV": -2.7}, "Ge 4s": {"electrons_per_atom": 1.3, "centre_eV": -9.62, "lower_mark_eV": -11.6, "upper_mark_eV": -4.6}, "Ge 4p": {"electrons_per_atom": 3.2, "centre_eV": -3.8, "lower_mark_eV": -6.8, "upper_mark_eV": -1.4}}, "states_at_the_fermi_level_per_eV_per_atom": 0.43, "mean_states_per_eV_per_atom_in_ranges_from_the_fermi_level": {"−1.5 to 0 eV": 0.48, "−0.3 to 0 eV": 0.45, "0 to 0.3 eV": 0.36, "0 to 1.5 eV": 0.31}, "shares_at_the_fermi_level_percent": {"Hf 5d": 67, "Ge 4p": 15, "Cu 3d": 8, "Ge 4s": 2, "the rest": 7}, "states_at_the_fermi_level_per_eV_per_atom_of_its_element": {"Hf 5d": 0.78, "Cu 3d": 0.14, "Ge 4s": 0.019, "Ge 4p": 0.18}}, "ground_state": {"method": "r²SCAN", "program": "our DFT code", "energy_above_hull_meV_per_atom": 27, "magnetic_order": "none"}, "notes_on_the_results": {"notes": ["Within 1.5 eV of the Fermi level the density of states, per eV and atom and averaged over about 0.1 eV, is highest (0.74) at −0.90 eV. It stays above half of that from −1.18 to +0.13 eV. Within 1.5 eV of the Fermi level it is lowest (0.23) at +0.85 eV."]}, "run_times": {"this_property": ["Our DFT code, r²SCAN single point with density of states (16 atoms, 300 k-points, 1,620-point k-mesh for the density of states): 2.5 min on 16 vCPUs (Intel Xeon)."]}}